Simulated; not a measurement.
{"formula": "NaTlCa2F8", "space_group": "Pmmm", "property": "relaxed structure and formation energy", "method": {"name": "r²SCAN", "program": "our DFT code", "known_error": "On oxides and halides in our tests, it missed measured formation enthalpies by 0.07 eV per atom and volumes by 1% on average. Its competing phases and elements may have used any of our builds. Put on one zero, their energies agreed within 0.13 meV per atom in nine of ten, but about one magnetic run in fifty ended in another state."}, "notes": ["A learned potential took the relaxation's first steps, and DFT finished it. No distortion of lower symmetry was looked for, except any that an order of spins or orbitals brings, so the crystal may be unstable against one.", "The values with spin–orbit coupling rest on a further run, with no atom moved. All the others leave it out. In our tests on six compounds, our DFT code and VASP differed by 0.01 eV per atom on average in the coupling's effect on the formation energy.", "The hull is built from a list of measured and predicted phases of these elements, in the same method. Most of those were relaxed by a learned potential and then loosely by DFT, which in a few left the potential's cell as it was.", "Without spin–orbit coupling, which lowers free atoms of Tl, Pb, Bi and Po, the cohesive energy is too high.", "A label such as F1 counts that element's sites, in the structure's order.", "The formation energy is relative to bcc Na, hcp Tl, fcc Ca and F₂ molecules.", "Our list of phases has no other structure of this formula, so none was compared.", "The gap of a halide in r²SCAN is typically 25 to 35% too narrow, by our tests."], "values": {"formation_energy_eV_per_atom": -3.288, "energy_above_hull_meV_per_atom": 26, "cohesive_energy_eV_per_atom": 4.48, "band_gap_eV": 2.95, "gap_is_direct": false, "least_direct_gap_eV": 2.96, "density_g_per_cm3": 4.74, "volume_Å3_per_atom": 13.41, "magnetic_order": "none", "formation_energy_with_spin_orbit_eV_per_atom": -3.276, "band_gap_with_spin_orbit_eV": 2.97, "least_direct_gap_with_spin_orbit_eV": 2.98, "dimensions_of_bonding": 3, "is_polar": false, "nearest_neighbours_Å": {"Tl–F": 2.21, "Ca–F": 2.23, "Na–F": 2.39}, "neighbours": {"Na": "8 F (4 at 2.39 and 4 at 2.47 Å) [NaF₈ cube]", "Tl": "8 F (4 at 2.21 and 4 at 2.35 Å) [TlF₈ cube]", "Ca": "8 F (2 at 2.23, 4 at 2.38 and 2 at 2.45 Å) [CaF₈ cube]", "F1": "2 Ca at 2.23 Å and 2 Na at 2.39 Å", "F2": "2 Tl at 2.35 Å and 2 Ca at 2.45 Å", "F3": "1 Tl at 2.21 Å, 2 Ca at 2.38 Å and 1 Na at 2.47 Å"}, "shortest_distances_of_other_pairs_Å": {"Ca–Ca": 3.6, "Na–Ca": 3.79, "Na–Tl": 3.81, "Tl–Ca": 3.9, "Na–Na": 3.9, "Tl–Tl": 3.9}, "lowest_mixture_of_other_formulas": [{"formula": "NaTlCaF6", "space_group": "P3", "share_of_atoms": 0.75, "formation_energy_eV_per_atom": -3.003, "structure_is_by_analogy": true}, {"formula": "CaF2", "space_group": "Fm-3m", "share_of_atoms": 0.25, "formation_energy_eV_per_atom": -4.245, "structure_is_from": "the Materials Project"}], "energy_above_that_mixture_meV_per_atom": 26}, "structure": {"cell": {"a": 3.899, "b": 5.415, "c": 7.623}, "sites": [["Na", "1a", 0, 0, 0], ["Tl", "1c", 0, 0, 0.5], ["Ca", "2t", 0.5, 0.5, 0.236], ["F", "2o", 0.5, 0.256, 0], ["F", "2p", 0.5, 0.2417, 0.5], ["F", "4u", 0, 0.2512, 0.271]], "relaxed_in": "r²SCAN", "before_relaxation": {"source": "a calculated one from the Alexandria database", "space_group": "Pmmm", "cell": {"a": 3.965, "b": 5.5, "c": 7.727}, "sites": [["Na", "1a", 0, 0, 0], ["Tl", "1c", 0, 0, 0.5], ["Ca", "2t", 0.5, 0.5, 0.2357], ["F", "2o", 0.5, 0.2581, 0], ["F", "2p", 0.5, 0.2419, 0.5], ["F", "4u", 0, 0.2522, 0.271]]}}, "notes_on_the_results": {"notes": ["Through its 8 F, Na shares edges with 2 Na, 2 Tl and 8 Ca. Through its 8 F, Tl shares edges with 2 Na, 2 Tl and 8 Ca. Through its 8 F, Ca shares edges with 4 Na, 4 Tl and 4 Ca.", "No moments survive from a start with parallel spins.", "The band gap is indirect, from the zone-boundary point k = (0, 0, 0.5) to Γ. The least direct gap lies at Γ. Here k is in the reciprocal axes of the conventional cell."]}, "run_times": {"relaxation_and_ground_state": ["The learned potential PET-MAD, first guess at the structure, which DFT may not use (12 atoms): 14 s on 4 vCPUs (AMD EPYC).", "Our DFT code, r²SCAN single point, 3 runs (12 atoms): from 6 s (36 k-points) to 17 s (60 k-points, spin-polarised) on 4 vCPUs (Intel Xeon), summing to 36 s.", "Our DFT code, r²SCAN relaxation (12 atoms, 60 k-points, 5 steps): 18 s on 4 vCPUs (Intel Xeon).", "Our DFT code, r²SCAN single point with band energies, 2 runs (12 atoms, 60 k-points): 7 s (bands at 8 k-points) and 27 s (bands at 87 k-points) on 4 vCPUs (Intel Xeon).", "Our DFT code, r²SCAN+SOC single point with band energies (12 atoms, 36 k-points, bands at 13 k-points): 10 s on 16 vCPUs (Intel Xeon).", "Together these used 9.5 vCPU-minutes."]}}